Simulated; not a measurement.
{"formula": "CeCoIn5", "space_group": "P4/mmm", "property": "relaxed structure and ground state", "method": {"name": "optB86b-vdW", "program": "VASP 6.6.1", "in_general": "The crystal is relaxed with density functional theory in VASP, a plane-wave PAW code, using optB86b-vdW, a nonlocal van der Waals functional, with spin. DFT starts from a learned potential's guess (PET-MAD or PET-OMat) where that lies near the starting structure, and from the starting structure too where the guess goes far. A few collinear magnetic orders are tried wherever a moment survives, and the relaxation keeps the starting symmetry unless such an order lowers it. All this is at 0 K, for perfectly ordered crystals, without zero-point energy, spin–orbit coupling or a Hubbard U. VASP gives the energies, forces and stresses, and our own optimiser moves the atoms and the cell, with the stress corrected for the finite cutoff.", "caveats": ["A partly filled f shell can have several states, which VASP didn't search, so this one may not be the lowest. We haven't tested this functional against measurements on such crystals."]}, "notes": ["Ce's 4f electrons are in the valence. Functionals often place such levels poorly, and we haven't tested optB86b-vdW on them.", "A partly filled f shell can have several states, which VASP didn't search, so this one may not be the lowest. We haven't tested this functional against measurements on such crystals."], "caution": "Some of these results are doubtful; see the notes after them.", "values": {"volume_Å3_per_atom": 22.59, "density_g_per_cm3": 8.12, "formation_energy_eV_per_atom": -0.265, "band_gap_eV": 0.0, "magnetic_order": "ferromagnetic", "net_spin_moment_μB_per_formula_unit": 0.91, "largest_atomic_spin_moment_μB": 0.74}, "structure": {"cell": {"a": 4.594, "c": 7.492}, "sites": [["Ce", "1a", 0, 0, 0], ["Co", "1b", 0, 0, 0.5], ["In", "1c", 0.5, 0.5, 0], ["In", "4i", 0, 0.5, 0.3081]], "relaxed_in": "optB86b-vdW", "starting_structure": "a measured one from the Crystallography Open Database", "before_relaxation": {"space_group": "P4/mmm", "cell": {"a": 4.601, "c": 7.54}, "sites": [["Ce", "1a", 0, 0, 0], ["Co", "1b", 0, 0, 0.5], ["In", "1c", 0.5, 0.5, 0], ["In", "4i", 0, 0.5, 0.3103]]}}, "measured": ["Measured at an unlisted temperature: a = 4.601 Å and c = 7.540 Å (Izvestiya Akademii Nauk SSSR, Metally, page 213, 1989; COD 1524640). The relaxed volume is 0.9% smaller. In the measured cell, the relaxed fractional coordinates put every atom within 0.02 Å of its measured place."], "notes_on_the_results": {"notes": ["Relaxed CeCoIn₅: space group P4/mmm, 7 atoms in the primitive cell, 22.59 Å³ per atom, 8.12 g/cm³", "Neighbours: Ce has 12 In (4 at 3.25 and 8 at 3.26 Å) [cuboctahedron]. Co has 8 In at 2.71 Å [cube]. In1 has 4 Ce at 3.25 Å and 8 In at 3.26 Å [cuboctahedron]. In2 has 2 Co at 2.71 Å, 7 In (1 at 2.87, 4 at 3.25 and 2 at 3.26 Å) and 2 Ce at 3.26 Å. The shortest Ce–Co distance is 3.75 Å.", "Formation energy: −0.265 eV per atom, from fcc Ce (space group Fm-3m), ferromagnetic hcp Co (space group P6_3/mmc) and tetragonal In (space group I4/mmm).", "Magnetism: undecided, since the lowest states are too close to rank with confidence. One has opposed spins and no net moment, and the results here are for another, which is ferromagnetic, with a net moment of 0.91 μB per formula unit (μ₀M = 0.067 T). The moments within atomic spheres, whose radii are about 0.4 of each atom's shortest bond and so grow with it, are Ce 0.74 μB.", "This is the lowest state found from eight collinear starts. On the structure relaxed from parallel spins, rougher runs with fewer k-points give the states these energies in meV per Ce, by the share of Ce–Ce pairs that are opposed: parallel, 0; none at 4.59 Å and all at 7.49 Å, +1.4; half at 4.59 Å and none at 7.49 Å, +7.1; half at 4.59 Å and half at 7.49 Å, +7.5; all at 4.59 Å and none at 7.49 Å, +11.1. With the full k-points, and relaxed only where that promised a gain, the best other state lies 6.8 meV per Ce higher. The list leaves out further states, from +9.7 up.", "Band gap (optB86b-vdW): none, so it is a metal. The density of states at the Fermi level, averaged over about 0.1 eV, is 0.96 per eV per atom. Its spin polarisation is 48%, in favour of the majority spin."]}, "run_times": {"this_calculation": ["VASP, optB86b-vdW single point, 15 runs: from 2.4 min (7 atoms, 150 k-points, light settings) to 74 min (14 atoms, 144 k-points, spin-polarised) on 16 vCPUs, summing to 6.2 h.", "VASP, optB86b-vdW single point, 2 runs (28 atoms, spin-polarised): 43 min (64 k-points, light settings) and 4.5 h (72 k-points) on 32 vCPUs (AMD EPYC).", "The learned potential PET-OMat, finite-difference Hessian to precondition DFT's relaxation, 3 runs: from 9 s to 10 s (both of those: 28 atoms) on 4 vCPUs (AMD EPYC), summing to 29 s.", "VASP, optB86b-vdW relaxation (7 atoms, 128 k-points, spin-polarised, 5 steps): 28 min on 16 vCPUs (AMD EPYC).", "VASP, optB86b-vdW relaxation, 2 runs (28 atoms, spin-polarised, 4 steps): 6.0 h (72 k-points) and 6.0 h (40 k-points) on 32 vCPUs (AMD EPYC).", "VASP, optB86b-vdW single point with band energies (7 atoms, 288 k-points, bands at 88 k-points, spin-polarised): 16 min on 16 vCPUs (AMD EPYC).", "Together these used 662 vCPU-hours."]}}